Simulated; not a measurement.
{"formula": "GdAlO3", "space_group": "Pnma", "property": "relaxed structure and ground state", "method": {"name": "BLYP", "program": "dft", "in_general": "The crystal is relaxed with density functional theory in a plane-wave PAW code, using BLYP, a GGA functional, with spin. DFT starts from a learned potential's guess (PET-MAD or PET-OMat) where that lies near the starting structure, and from the starting structure too where the guess goes far. A few collinear magnetic orders are tried wherever a moment survives, and the relaxation keeps the starting symmetry unless such an order lowers it. All this is at 0 K, for perfectly ordered crystals, without zero-point energy, spin–orbit coupling, a Hubbard U or long-range dispersion forces."}, "structure": {"cell": {"a": 5.432, "b": 7.571, "c": 5.325}, "sites": [["Gd", "4c", 0.0461, 0.25, 0.4897], ["Al", "4a", 0, 0, 0], ["O", "4c", 0.4804, 0.25, 0.5791], ["O", "8d", 0.2109, 0.542, 0.7115]], "relaxed_in": "BLYP", "starting_structure": "a measured one from the Crystallography Open Database", "before_relaxation": {"space_group": "Pnma", "cell": {"a": 5.305, "b": 7.449, "c": 5.254}, "sites": [["Gd", "4c", 0.0378, 0.25, 0.4919], ["Al", "4a", 0, 0, 0], ["O", "4c", 0.4861, 0.25, 0.5721], ["O", "8d", 0.215, 0.5382, 0.7153]]}}, "values": {"volume_Å3_per_atom": 10.95, "density_g_per_cm3": 7.04, "formation_energy_eV_per_atom": -3.39, "band_gap_eV": 3.21, "least_direct_gap_eV": 3.21, "magnetic_order": "antiferromagnetic", "net_spin_moment_μB_per_formula_unit": 0.0, "largest_atomic_spin_moment_μB": 6.8}, "measured": ["Measured at 295 K: a = 5.305 Å, b = 7.449 Å and c = 5.254 Å (Acta Crystallographica C, 2004; COD 2014561). The relaxed volume is 5.5% larger. In the measured cell, the relaxed fractional coordinates put every atom within 0.05 Å of its measured place."], "notes_on_the_results": {"notes": ["Relaxed GdAlO₃: space group Pnma, 20 atoms in the primitive cell, 10.95 Å³ per atom, 7.04 g/cm³", "Neighbours: Gd has 8 O at 2.32 to 2.66 Å [2 more O at 3.05 to 3.11 Å]. Al has 6 O (4 at 1.94 and 2 at 1.96 Å) [AlO₆ octahedron]. O1 has 2 Al at 1.94 Å (154° apart) and 2 Gd at 2.32 and 2.41 Å. O2 has 2 Al at 1.94 and 1.96 Å (154° apart) and 3 Gd (1 at 2.36, 1 at 2.53 and 1 at 2.66 Å). The shortest Gd–Al distance is 3.11 Å, Gd–Gd 3.73 Å and Al–Al 3.79 Å.", "Formation energy: −3.390 eV per atom, from hcp Gd (space group P6_3/mmc, antiferromagnetic in BLYP, unlike the real metal), fcc Al (space group Fm-3m) and O₂ molecules.", "Magnetism: antiferromagnetic, with no net moment. Spins are opposed in all of the Gd–Gd pairs at 3.73 Å and in all at 3.82 Å. The spins form alternating (110) layers, 2.2 Å apart. The pairs that O bridges at over 140° are Gd–O–Gd at 5.13 Å (162°) and 5.32 Å (164°), all parallel. The moments within atomic spheres, whose radii are about 0.4 of each atom's shortest bond and so grow with it, are Gd ±6.80 μB.", "This is the lowest state found from 14 collinear starts. On the structure relaxed from parallel spins, rougher runs with fewer k-points give the states these energies in meV per Gd, by the share of Gd–Gd pairs that are opposed: this order (all at 3.73 Å, all at 3.82 Å, none at 5.13 Å and none at 5.32 Å), −3.4; all at 3.73 Å, half at 3.82 Å, half at 5.13 Å and none at 5.32 Å, −2.8; half at 3.73 Å, all at 3.82 Å, half at 5.13 Å and all at 5.32 Å, −2.4; all at 3.73 Å, none at 3.82 Å, all at 5.13 Å and none at 5.32 Å, −2.3; parallel, 0. With the full k-points, and relaxed only where that promised a gain, this state lies 3.4 meV per Gd below parallel spins. This order promised next to none, so its structure is the one to which the parallel start relaxed. The list leaves out further states, from −2.1 up.", "Band gap (BLYP): 3.21 eV, direct, at Γ. The conduction bands are as low at the zone-boundary point k = (0.5, 0, 0), to within 0.01 eV. Here k is in the reciprocal axes of the conventional cell."]}, "run_times": {"this_calculation": ["BLYP single point, 15 runs (spin-polarised): from 13 s (20 atoms, 36 k-points, light settings) to 47 s (40 atoms, 18 k-points, light settings) on 4 vCPUs (Intel Xeon), summing to 6.8 min.", "BLYP single point, 5 runs (spin-polarised): from 7 s (40 atoms, 16 k-points, light settings) to 27 s (20 atoms, 200 k-points) on 16 vCPUs, summing to 80 s.", "BLYP relaxation (20 atoms, 54 k-points, spin-polarised, 9 steps): 26 s on 16 vCPUs (AMD EPYC).", "BLYP single point with band energies, 2 runs (20 atoms, 200 k-points, spin-polarised): 28 s (bands at 73 k-points) and 28 s (bands at 30 k-points) on 16 vCPUs (AMD EPYC).", "Together these used 70 vCPU-minutes."]}}